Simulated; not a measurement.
{"formula": "C16H13ClO2", "space_group": "P1", "property": "electric field gradients and quadrupole couplings", "method": {"name": "r²SCAN+rVV10", "program": "dft", "known_error": "In our tests on 74 crystals, 83 quadrupole couplings of various elements lay typically 10% from the measured ones, and within 25% four times in five, though small ones can be far off."}, "notes": ["The gradients are for atoms at rest. Vzz is the tensor's principal value of largest size. A coupling is the size of eQVzz/h, for the isotope's tabulated quadrupole moment Q (Stone, IAEA, INDC(NDS)-0833, 2021). A site's number counts its element's sites in the structure's order.", "Our tests had no ²H. Where water or a CH₃, NH₃ or NH₄ group turns, a measured coupling is an average, and can be far smaller.", "The remaining notes are on the crystal's structure and ground state.", "In a crystal of molecules, the gap in r²SCAN+rVV10 was typically 35 to 45% narrower than by G₀W₀ in our tests."], "caution": "Some of these results are doubtful; see the notes after them.", "values": {"sites": {"C1": {"Vzz_1e21_V_per_m2": 3.27, "asymmetry": 0.03}, "C2": {"Vzz_1e21_V_per_m2": 3.03, "asymmetry": 0.13}, "C3": {"Vzz_1e21_V_per_m2": 2.95, "asymmetry": 0.14}, "C4": {"Vzz_1e21_V_per_m2": 4.57, "asymmetry": 0.15}, "C5": {"Vzz_1e21_V_per_m2": 3.08, "asymmetry": 0.08}, "C6": {"Vzz_1e21_V_per_m2": 3.43, "asymmetry": 0.03}, "C7": {"Vzz_1e21_V_per_m2": 2.57, "asymmetry": 0.25}, "C8": {"Vzz_1e21_V_per_m2": 2.71, "asymmetry": 0.42}, "C9": {"Vzz_1e21_V_per_m2": 3.02, "asymmetry": 0.37}, "C10": {"Vzz_1e21_V_per_m2": 2.6, "asymmetry": 0.44}, "C11": {"Vzz_1e21_V_per_m2": 3.0, "asymmetry": 0.15}, "C12": {"Vzz_1e21_V_per_m2": 2.72, "asymmetry": 0.19}, "C13": {"Vzz_1e21_V_per_m2": 2.64, "asymmetry": 0.29}, "C14": {"Vzz_1e21_V_per_m2": -3.8, "asymmetry": 0.47}, "C15": {"Vzz_1e21_V_per_m2": 4.59, "asymmetry": 0.28}, "C16": {"Vzz_1e21_V_per_m2": 4.04, "asymmetry": 0.41}, "C17": {"Vzz_1e21_V_per_m2": 2.87, "asymmetry": 0.08}, "C18": {"Vzz_1e21_V_per_m2": -3.82, "asymmetry": 0.48}, "C19": {"Vzz_1e21_V_per_m2": 2.56, "asymmetry": 0.29}, "C20": {"Vzz_1e21_V_per_m2": 3.09, "asymmetry": 0.13}, "C21": {"Vzz_1e21_V_per_m2": 2.17, "asymmetry": 0.57}, "C22": {"Vzz_1e21_V_per_m2": 3.52, "asymmetry": 0.23}, "C23": {"Vzz_1e21_V_per_m2": 2.73, "asymmetry": 0.41}, "C24": {"Vzz_1e21_V_per_m2": 2.48, "asymmetry": 0.26}, "C25": {"Vzz_1e21_V_per_m2": 3.42, "asymmetry": 0.03}, "C26": {"Vzz_1e21_V_per_m2": 3.09, "asymmetry": 0.08}, "C27": {"Vzz_1e21_V_per_m2": 4.67, "asymmetry": 0.28}, "C28": {"Vzz_1e21_V_per_m2": 2.86, "asymmetry": 0.09}, "C29": {"Vzz_1e21_V_per_m2": 3.05, "asymmetry": 0.13}, "C30": {"Vzz_1e21_V_per_m2": 3.42, "asymmetry": 0.03}, "C31": {"Vzz_1e21_V_per_m2": 2.32, "asymmetry": 0.33}, "C32": {"Vzz_1e21_V_per_m2": 2.36, "asymmetry": 0.33}, "H1": {"Vzz_1e21_V_per_m2": 2.88, "asymmetry": 0.07, "isotope": "2H", "quadrupole_coupling_size_MHz": 0.199, "highest_NQR_line_MHz": 0.153}, "H2": {"Vzz_1e21_V_per_m2": 2.56, "asymmetry": 0.04, "isotope": "2H", "quadrupole_coupling_size_MHz": 0.177, "highest_NQR_line_MHz": 0.134}, "H3": {"Vzz_1e21_V_per_m2": 2.86, "asymmetry": 0.06, "isotope": "2H", "quadrupole_coupling_size_MHz": 0.197, "highest_NQR_line_MHz": 0.151}, "H4": {"Vzz_1e21_V_per_m2": 2.9, "asymmetry": 0.03, "isotope": "2H", "quadrupole_coupling_size_MHz": 0.2, "highest_NQR_line_MHz": 0.152}, "H5": {"Vzz_1e21_V_per_m2": 3.37, "asymmetry": 0.17, "isotope": "2H", "quadrupole_coupling_size_MHz": 0.233, "highest_NQR_line_MHz": 0.184}, "H6": {"Vzz_1e21_V_per_m2": 2.91, "asymmetry": 0.07, "isotope": "2H", "quadrupole_coupling_size_MHz": 0.201, "highest_NQR_line_MHz": 0.154}, "H7": {"Vzz_1e21_V_per_m2": 2.87, "asymmetry": 0.09, "isotope": "2H", "quadrupole_coupling_size_MHz": 0.198, "highest_NQR_line_MHz": 0.153}, "H8": {"Vzz_1e21_V_per_m2": 2.85, "asymmetry": 0.07, "isotope": "2H", "quadrupole_coupling_size_MHz": 0.197, "highest_NQR_line_MHz": 0.151}, "H9": {"Vzz_1e21_V_per_m2": 2.76, "asymmetry": 0.07, "isotope": "2H", "quadrupole_coupling_size_MHz": 0.191, "highest_NQR_line_MHz": 0.146}, "H10": {"Vzz_1e21_V_per_m2": 2.89, "asymmetry": 0.06, "isotope": "2H", "quadrupole_coupling_size_MHz": 0.2, "highest_NQR_line_MHz": 0.153}, "H11": {"Vzz_1e21_V_per_m2": 2.79, "asymmetry": 0.02, "isotope": "2H", "quadrupole_coupling_size_MHz": 0.193, "highest_NQR_line_MHz": 0.146}, "H12": {"Vzz_1e21_V_per_m2": 2.87, "asymmetry": 0.06, "isotope": "2H", "quadrupole_coupling_size_MHz": 0.198, "highest_NQR_line_MHz": 0.152}, "H13": {"Vzz_1e21_V_per_m2": 2.77, "asymmetry": 0.02, "isotope": "2H", "quadrupole_coupling_size_MHz": 0.191, "highest_NQR_line_MHz": 0.145}, "H14": {"Vzz_1e21_V_per_m2": 2.87, "asymmetry": 0.06, "isotope": "2H", "quadrupole_coupling_size_MHz": 0.198, "highest_NQR_line_MHz": 0.151}, "H15": {"Vzz_1e21_V_per_m2": 2.85, "asymmetry": 0.07, "isotope": "2H", "quadrupole_coupling_size_MHz": 0.197, "highest_NQR_line_MHz": 0.151}, "H16": {"Vzz_1e21_V_per_m2": 2.91, "asymmetry": 0.06, "isotope": "2H", "quadrupole_coupling_size_MHz": 0.201, "highest_NQR_line_MHz": 0.154}, "H17": {"Vzz_1e21_V_per_m2": 2.64, "asymmetry": 0.04, "isotope": "2H", "quadrupole_coupling_size_MHz": 0.182, "highest_NQR_line_MHz": 0.138}, "H18": {"Vzz_1e21_V_per_m2": 2.92, "asymmetry": 0.06, "isotope": "2H", "quadrupole_coupling_size_MHz": 0.202, "highest_NQR_line_MHz": 0.155}, "H19": {"Vzz_1e21_V_per_m2": 2.89, "asymmetry": 0.03, "isotope": "2H", "quadrupole_coupling_size_MHz": 0.2, "highest_NQR_line_MHz": 0.151}, "H20": {"Vzz_1e21_V_per_m2": 2.86, "asymmetry": 0.06, "isotope": "2H", "quadrupole_coupling_size_MHz": 0.198, "highest_NQR_line_MHz": 0.151}, "H21": {"Vzz_1e21_V_per_m2": 3.57, "asymmetry": 0.16, "isotope": "2H", "quadrupole_coupling_size_MHz": 0.247, "highest_NQR_line_MHz": 0.195}, "H22": {"Vzz_1e21_V_per_m2": 2.88, "asymmetry": 0.06, "isotope": "2H", "quadrupole_coupling_size_MHz": 0.199, "highest_NQR_line_MHz": 0.153}, "H23": {"Vzz_1e21_V_per_m2": 2.87, "asymmetry": 0.05, "isotope": "2H", "quadrupole_coupling_size_MHz": 0.198, "highest_NQR_line_MHz": 0.152}, "H24": {"Vzz_1e21_V_per_m2": 2.89, "asymmetry": 0.07, "isotope": "2H", "quadrupole_coupling_size_MHz": 0.2, "highest_NQR_line_MHz": 0.154}, "H25": {"Vzz_1e21_V_per_m2": 2.92, "asymmetry": 0.07, "isotope": "2H", "quadrupole_coupling_size_MHz": 0.202, "highest_NQR_line_MHz": 0.155}, "H26": {"Vzz_1e21_V_per_m2": 2.88, "asymmetry": 0.06, "isotope": "2H", "quadrupole_coupling_size_MHz": 0.199, "highest_NQR_line_MHz": 0.152}, "O1": {"Vzz_1e21_V_per_m2": -17.1, "asymmetry": 0.16, "isotope": "17O", "quadrupole_coupling_size_MHz": 10.6, "highest_NQR_line_MHz": 3.17}, "O2": {"Vzz_1e21_V_per_m2": -16.2, "asymmetry": 0.99, "isotope": "17O", "quadrupole_coupling_size_MHz": 10.1, "highest_NQR_line_MHz": 2.66}, "O3": {"Vzz_1e21_V_per_m2": -16.8, "asymmetry": 0.03, "isotope": "17O", "quadrupole_coupling_size_MHz": 10.4, "highest_NQR_line_MHz": 3.12}, "O4": {"Vzz_1e21_V_per_m2": -17.4, "asymmetry": 0.84, "isotope": "17O", "quadrupole_coupling_size_MHz": 10.7, "highest_NQR_line_MHz": 2.92}, "Cl1": {"Vzz_1e21_V_per_m2": 34.3, "asymmetry": 0.16, "Vzz_axis": "towards a neighbouring C", "isotope": "35Cl", "quadrupole_coupling_size_MHz": 67.9, "highest_NQR_line_MHz": 34.1}, "Cl2": {"Vzz_1e21_V_per_m2": 34.3, "asymmetry": 0.16, "Vzz_axis": "towards a neighbouring C", "isotope": "35Cl", "quadrupole_coupling_size_MHz": 67.8, "highest_NQR_line_MHz": 34.1}}}, "structure": {"cell": {"a": 6.402, "b": 9.369, "c": 11.992, "alpha": 68.28, "beta": 76.45, "gamma": 72.58}, "sites": [["C", "1a", 0, 0, 0], ["C", "1a", -0.0285, 0.8379, 0.5894], ["C", "1a", -0.0023, 0.8727, 0.4644], ["C", "1a", 0.0714, 0.5034, 0.3415], ["C", "1a", 0.1276, 0.8574, 0.6427], ["C", "1a", 0.159, 0.7342, -0.0046], ["C", "1a", 0.1924, 0.0443, 0.9345], ["C", "1a", 0.1806, 0.9266, 0.3914], ["C", "1a", 0.2096, 0.9651, 0.2543], ["C", "1a", 0.2545, 0.3886, 0.2971], ["C", "1a", 0.3111, 0.9113, 0.5702], ["C", "1a", 0.3376, 0.9451, 0.4453], ["C", "1a", 0.3517, 0.7766, 0.929], ["C", "1a", 0.3665, 0.9316, 0.9002], ["C", "1a", 0.4142, 0.8585, 0.2155], ["C", "1a", 0.4237, 0.4355, 0.2161], ["C", "1a", 0.4995, 0.3595, 0.9726], ["C", "1a", 0.4838, 0.3655, 0.5481], ["C", "1a", 0.4889, 0.5244, 0.5027], ["C", "1a", 0.5288, 0.4026, 0.8469], ["C", "1a", 0.5867, 0.9057, 0.1375], ["C", "1a", 0.6192, 0.3274, 0.1687], ["C", "1a", 0.6518, 0.3757, 0.0311], ["C", "1a", 0.6684, 0.2482, 0.5306], ["C", "1a", 0.6838, 0.5646, 0.4377], ["C", "1a", 0.7101, 0.4623, 0.7781], ["C", "1a", 0.7812, 0.7896, 0.1052], ["C", "1a", 0.8331, 0.4353, 0.9618], ["C", "1a", 0.8618, 0.4785, 0.8361], ["C", "1a", 0.8617, 0.2908, 0.4651], ["C", "1a", 0.8719, 0.4495, 0.4169], ["C", "1a", 0.9811, 0.8442, 0.0324], ["H", "1a", 0.0035, 0.1977, 0.4522], ["H", "1a", 0.0706, 0.9375, 0.2335], ["H", "1a", 0.1069, 0.8309, 0.7401], ["H", "1a", 0.1446, 0.6137, 0.0206], ["H", "1a", 0.0692, 0.1916, 0.2027], ["H", "1a", 0.2078, 0.1641, 0.9115], ["H", "1a", 0.2488, 0.2655, 0.3283], ["H", "1a", 0.3422, 0.6138, 0.5168], ["H", "1a", 0.3607, 0.31, 0.0266], ["H", "1a", 0.4325, 0.9272, 0.6116], ["H", "1a", 0.4178, 0.7336, 0.2567], ["H", "1a", 0.4114, 0.388, 0.802], ["H", "1a", 0.4287, 0.5594, 0.1827], ["H", "1a", 0.4806, 0.987, 0.3886], ["H", "1a", 0.4898, 0.6911, 0.901], ["H", "1a", 0.5801, 0.0307, 0.0958], ["H", "1a", 0.5963, 0.2064, 0.207], ["H", "1a", 0.6606, 0.1255, 0.567], ["H", "1a", 0.6921, 0.6874, 0.3997], ["H", "1a", 0.7335, 0.4948, 0.6801], ["H", "1a", 0.8148, 0.4347, 0.1945], ["H", "1a", 0.8661, 0.0894, 0.0258], ["H", "1a", 0.8289, 0.7955, 0.6456], ["H", "1a", 0.8785, 0.8549, 0.4228], ["H", "1a", 0.9523, 0.448, 0.0062], ["H", "1a", 1.0038, 0.5244, 0.7833], ["O", "1a", 0.0801, 0.6416, 0.3142], ["O", "1a", 0.2177, 0.1246, 0.1918], ["O", "1a", 0.7798, 0.6485, 0.1373], ["O", "1a", 0.8096, 0.3252, 0.2127], ["Cl", "1a", 0.24, 0.3127, 0.6273], ["Cl", "1a", 0.611, 0.9839, 0.8225]], "relaxed_in": "r²SCAN+rVV10", "starting_structure": "a measured one from the Crystallography Open Database"}, "ground_state": {"method": "r²SCAN+rVV10", "program": "dft", "energy_above_hull_meV_per_atom": 220, "magnetic_order": "none"}, "notes_on_the_results": {"notes": ["By Löwdin's projections, Cl1's p orbital along the axis of Vzz holds 1.28 electrons, and the two across it 1.93 each on average; Cl2's p orbital along the axis of Vzz holds 1.28 electrons, and the two across it 1.93 each on average. These counts move charge from anions to cations, so they compare only between sites with like neighbours, and to about 0.03 electron. In our tests such counts followed large changes of a gradient, but not always those of about 10%.", "Where the asymmetry is near 1, Vzz's sign and axis say little.", "The remaining notes are on the crystal's structure and ground state.", "Its volume ends 8% smaller than in the measured structure from which it began. The calculation leaves out thermal and zero-point expansion."]}, "run_times": {"this_property": ["r²SCAN+rVV10 single point with electric field gradients (64 atoms, 72 k-points): 58 s on 16 vCPUs (Intel Xeon).", "r²SCAN+rVV10 single point (64 atoms, 72 k-points): 1.8 min on 16 vCPUs (Intel Xeon).", "Together these used 45 vCPU-minutes."]}}